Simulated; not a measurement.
{"formula": "MgInAlS4", "space_group": "Imma", "property": "Bader charges", "method": {"name": "r²SCAN, with Bader's analysis of the density", "program": "our DFT code", "known_error": "In our tests on over 100 crystals, our DFT code's and VASP's mean charges of an element differed by 0.01 e in the median, and by about 0.3 e at most, in perchlorates, where our DFT code's match a calculation with all the electrons."}, "notes": ["Sites are numbered by element in the order of the structure's list, and are given only where an element's atoms differ by 0.05 e or more.", "A Bader charge is not an oxidation state: in a salt it's usually smaller, and in an alloy it also counts how the atoms share the space.", "Our own script averages the atoms' charges, and gives any maximum of the density on a bond between two like atoms of a non-metal or metalloid to those atoms.", "The remaining notes are on the crystal's structure and ground state.", "The gap in r²SCAN is typically 20 to 30% too narrow, by our tests."], "structure": {"cell": {"a": 7.347, "b": 7.442, "c": 10.423}, "sites": [["Mg", "4c", 0.25, 0.25, 0.25], ["In", "4a", 0, 0, 0], ["Al", "4e", 0, 0.25, 0.6333], ["S", "8h", 0, 0.0076, 0.2493], ["S", "8i", 0.249, 0.25, 0.4969]], "relaxed_in": "r²SCAN", "starting_structure": "a calculated one from the Alexandria database"}, "values": {"mean_charges_e": {"Mg": 1.7, "In": 1.48, "Al": 2.34, "S": -1.38}, "charges_of_unlike_sites_e": {"S1": -1.45, "S2": -1.31}, "mean_basin_volumes_Å3": {"Mg": 5.6, "In": 14.6, "Al": 5.7, "S": 29.2}}, "ground_state": {"method": "r²SCAN", "program": "our DFT code", "energy_above_hull_meV_per_atom": 34, "magnetic_order": "none"}, "run_times": {"this_property": ["Our DFT code, r²SCAN single point with Bader charges (14 atoms, 5×5×5 k-mesh): 19 s on 4 vCPUs (AMD EPYC)."]}}